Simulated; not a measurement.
{"formula": "Fr3KH4", "space_group": "Cmmm", "property": "refractive index and optical absorption", "method": {"name": "r²SCAN+rVV10 by independent particles, moved to HSE06's gap, without excitons, local fields, phonons or spin–orbit coupling", "program": "dft", "known_error": "In our tests on 54 crystals with direct gaps over 1.2 eV, it missed the refractive index measured below the gap by 3% on average, while Abbe numbers were about a quarter too high, and absorption near the edge was often only half the measured."}, "notes": ["The onsets share the error of HSE06's gap. In our tests on 150 semiconductors to which it gave 1 to 4 eV, HSE06 missed the measured gap by 0.3 eV on average, and was up to about 1 eV too narrow in ionic ones.", "The remaining notes are on the crystal's structure and ground state.", "Nearly all the compounds of Fr from which the hull is built are copies of like elements' compounds, so a missing competing phase is likelier than usual.", "The gap in r²SCAN+rVV10 is typically 20 to 30% too narrow, by our tests."], "caution": "Some of these results are doubtful; see the notes after them.", "structure": {"cell": {"a": 8.86, "b": 12.485, "c": 4.394}, "sites": [["Fr", "2a", 0, 0, 0], ["Fr", "4f", 0.25, 0.25, 0.5], ["K", "2b", 0.5, 0, 0], ["H", "4h", 0.2702, 0, 0.5], ["H", "4i", 0, 0.263, 0]], "relaxed_in": "r²SCAN+rVV10", "starting_structure": "a guess, made by putting other elements into another crystal's structure, with its cell estimated from like compounds, by learned potentials and a fit to DFT's volumes"}, "values": {"refractive_index_at_long_wavelengths": 1.77, "electronic_permittivity": 3.12, "refractive_index_at_589_nm": 1.85, "refractive_index_at_589_nm_by_polarisation": {"along a": 1.85, "along b": 1.84, "along c": 1.85}, "birefringence_at_long_wavelengths": 0.006, "birefringence_at_589_nm": 0.008, "abbe_number": null, "onset_of_direct_absorption_at_1_per_μm_eV": 2.84, "onset_above_band_gap_eV": 0.24, "onset_of_direct_absorption_at_10_per_μm_eV": 3.71, "direct_absorption_at_589_nm_per_μm": 0, "efficiency_of_an_ideal_solar_cell_0.5_μm_thick_by_direct_absorption_percent": 6.8}, "ground_state": {"method": "r²SCAN+rVV10", "program": "dft", "energy_above_hull_meV_per_atom": 25, "magnetic_order": "none"}, "notes_on_the_results": {"notes": ["Every transition is moved up by 0.61 eV, which makes the least direct gap 2.60 eV, as in HSE06. That is also its band gap.", "The transition across r²SCAN+rVV10's least direct gap, at Γ, is weak: its Kane energy 2|p|²/m is 0.26 eV, as a mean over polarisations (0.00 along a, 0.78 along b and 0.00 along c). The first transition at that point whose mean Kane energy is 1 eV or more lies 0.48 eV higher.", "Some polarisation reaches 1 per μm at 2.73 eV, and at 2.92 eV all of them do, a spread of 0.19 eV. By axis, it is first reached at 2.84 eV along a, 2.73 eV along b and 2.92 eV along c.", "Up to 10 eV, the mean ε₂, smoothed by 0.1 eV, has peaks of 1.9 at 4.6 eV, 2.4 at 6.3 eV and 3.3 at 7.4 eV.", "The mean index rises by 0.0828 from 656 to 486 nm, for an Abbe number of 10.2, which doesn't count, since the crystal absorbs at or near those wavelengths.", "Sunlight (AM1.5G) offers 5.1 mA/cm² above the band gap of 2.60 eV, of which a film 500 nm thick on a mirror, with no reflection at its front, absorbs 3.2. With only the radiative loss of a perfect absorber with that gap, a film's efficiency would be 6.8%.", "Spin–orbit coupling, which is left out, narrows the least direct gap by 0.08 eV, and may move the onsets by as much."]}, "run_times": {"this_property": ["HSE06 single point with band energies (8 atoms, 54 k-points, bands at 2 k-points): 20 s on 16 vCPUs (Intel Xeon).", "r²SCAN+rVV10 single point with independent-particle optics, 2 runs (8 atoms, 80 k-points): 21 s (1 k-point for the optics, 16 empty bands) and 2.8 min (43 empty bands, k·p interpolation between the k-points) on 4 vCPUs (Intel Xeon).", "Together these used 18 vCPU-minutes."]}}